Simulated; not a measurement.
{"formula": "DySI", "space_group": "Pmmn", "property": "electronic permittivity and Born charges", "method": {"name": "HSE06 perturbation theory, with the ions held, on the structure from r²SCAN+rVV10", "program": "our DFT code", "known_error": "In our tests of HSE06 on 19 crystals without moments, the electronic permittivity was typically 2% from the measured one, and at worst 35% too low, but no tested crystal had 4f in the core."}, "notes": ["The indices and the reflectance, at normal incidence, hold well below the gap and above the vibrations, and the polarisability is by Clausius and Mossotti's relation. A single permittivity is a mean over directions, and the single index and the reflectance follow from the mean electronic permittivity. The principal indices are listed lowest first, and the birefringence is their spread.", "Tensors have x along a and y in the plane of a and b, and a Born tensor is that of the atom at its site's listed position, with a row for each direction of the field.", "The structure's stability wasn't tested in HSE06.", "The values leave out spin–orbit coupling.", "The remaining notes are on the crystal's structure and ground state.", "Dy is calculated as trivalent, with its 4f electrons held in the core, so their moment and levels are left out. Its PAW file is pslibrary's, regenerated with an added f projector that was set by agreement with VASP.", "The gap in r²SCAN+rVV10 is usually too narrow, but the 4f levels that are left out, above all Pr's and Tb's, can really lie inside a wide gap, and make the real one narrower still.", "With spin–orbit coupling a gap in r²SCAN+rVV10 is usually too narrow, so it needn't be nearer the real one than the gap without.", "The ground state's values with spin–orbit coupling are our DFT code's without it, plus the changes that VASP finds in r²SCAN, since our DFT code can't add it with our PAW files that hold 4f electrons in the core."], "caution": "Some of these results are doubtful; see the notes after them.", "values": {"electronic_permittivity": 4.42, "refractive_index": 2.1, "principal_refractive_indices": [1.995, 2.108, 2.198], "birefringence": 0.203, "reflectance_below_the_gap": 0.126, "electronic_polarisability_Å3_per_formula_unit": 12.9, "electronic_permittivity_tensor": [[4.83, 0, 0], [0, 4.44, 0], [0, 0, 3.98]], "born_charges_e": [{"site": "Dy", "mean": 3.6, "tensor": [[4.19, 0, 0], [0, 3.97, 0], [0, 0, 2.65]]}, {"site": "S", "mean": -2.46, "tensor": [[-2.42, 0, 0], [0, -3.55, 0], [0, 0, -1.42]]}, {"site": "I", "mean": -1.14, "tensor": [[-1.77, 0, 0], [0, -0.42, 0], [0, 0, -1.23]]}]}, "structure": {"origin_choice": 2, "cell": {"a": 4.158, "b": 5.33, "c": 9.15}, "sites": [["Dy", "2a", 0.25, 0.25, 0.1219], ["S", "2b", 0.25, 0.75, 0.0717], ["I", "2b", 0.25, 0.75, 0.6379]], "relaxed_in": "r²SCAN+rVV10", "starting_structure": "a calculated one from the Materials Project"}, "ground_state": {"method": "r²SCAN+rVV10", "program": "our DFT code", "energy_above_hull_meV_per_atom": 0, "magnetic_order_without_4f_moments": "none"}, "notes_on_the_results": {"notes": ["The field's k-mesh was a little too coarse. So HSE06's response is corrected by two thirds of the change that r²SCAN shows from that mesh to a converged one, since HSE06's electronic permittivity changed by about that share in our tests. Uncorrected, the mean electronic permittivity is 4.33.", "Light that passes straight through the layers has indices of 2.108 and 2.198, which differ by 0.090.", "The remaining notes are on the crystal's structure and ground state.", "The ground state's band edges weren't searched for again with spin–orbit coupling, so its gap with that may be too wide."]}, "run_times": {"this_property": ["Our DFT code, HSE06 single point (6 atoms, 24 k-points): 30 s on 16 vCPUs (AMD EPYC).", "Our DFT code, HSE06 DFPT permittivity and Born charges with their ground state (6 atoms, 24 k-points): 8.2 min on 16 vCPUs (AMD EPYC).", "Our DFT code, r²SCAN DFPT permittivity and Born charges with their ground state (6 atoms, 24 k-points): 49 s on 4 vCPUs (AMD EPYC).", "Our DFT code, r²SCAN DFPT permittivity and Born charges with their ground state (6 atoms, 105 k-points, 192-point k-mesh for the field's response in a reduced basis, 480-point k-mesh for the sum of the electric susceptibility): 70 s on 16 vCPUs (AMD EPYC).", "Together these used 2.7 vCPU-hours."]}}